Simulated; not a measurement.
{"series": "Ions by the loss of CO from MBr(CO)3, in the gas", "what_changes": "the central atom, M", "about": "These values are gathered from the members' own records, and the series may have further members that aren't given here. A pair of members is compared in the methods that have both. The methods disagree on it if two put it in opposite orders, each by more than any stated margin, and it's otherwise too close to tell if one is within that margin. Signs are counted likewise. A percentage is null where the mean size is within the margin. Agreement between methods doesn't show that they're right.", "quantities": [{"quantity": "the threshold at 0 K of dissociative ionisation, in eV", "methods_and_checks": ["A threshold is the least energy that an electron has to bring for the parts at rest, with no barrier or resonance calculated, and a negative one means that the step gives out energy. Single points in PySCF, in a triple-zeta basis with diffuse functions (quadruple zeta for CCSD(T)), on ωB97X-D3(BJ) structures, with a shared spin–orbit shift and, unless the value is vertical, zero-point energy. A member may never have been made. Each ion has the lowest form that any start reached. Other isomers weren't searched for, and may lie lower. The check that follows covers only the members that are marked as within it. On 16 measured thresholds of dissociative ionisation (of halomethanes, three hydrides and three carbonyls), ωB97M-V is off by a mean of 0.25 eV (2.1%), which passes the limit of 3% that was set beforehand, as do its trends."], "members": [{"member": "e⁻ + MoBr(CO)3 → MoBr(CO)2⁺ + CO + 2 e⁻", "note": "The quintet of MoBr(CO)2⁺ lies too close to its triplet to be sure of its spin.", "ωB97M-V": 9.43, "PBE0-D3(BJ)": 9.84, "r²SCAN-D4": 9.99, "B2GP-PLYP-D3(BJ)": 9.91, "CCSD(T)": 9.7}, {"member": "e⁻ + MnBr(CO)3 → MnBr(CO)2⁺ + CO + 2 e⁻", "note": "ωB97M-V is 0.53 eV from CCSD(T) for this value, so the main value is unsure. CCSD(T) is unsure, since its triples move it by 1.62 eV for this value.", "ωB97M-V": 7.48, "PBE0-D3(BJ)": 7.91, "r²SCAN-D4": 9.13, "B2GP-PLYP-D3(BJ)": 8.44, "CCSD(T)": 8.01}, {"member": "e⁻ + FeBr(CO)3 → FeBr(CO)2⁺ + CO + 2 e⁻", "note": "The methods disagree on the spin of FeBr(CO)3: the quartet is lower in ωB97M-V, by up to 0.05 eV. The relaxed FeBr(CO)3 is taken as the doublet in every method. ωB97M-V is 0.49 eV from CCSD(T) for this value, so the main value is unsure. Its own record has more doubts.", "ωB97M-V": 8.26, "PBE0-D3(BJ)": 8.67, "r²SCAN-D4": 9.54, "B2GP-PLYP-D3(BJ)": 9.23, "CCSD(T)": 8.74}, {"member": "e⁻ + RuBr(CO)3 → RuBr(CO)2⁺ + CO + 2 e⁻", "ωB97M-V": 9.8, "PBE0-D3(BJ)": 10.04, "r²SCAN-D4": 10.07, "B2GP-PLYP-D3(BJ)": 10.01, "CCSD(T)": 9.86}, {"member": "e⁻ + CoBr(CO)3 → CoBr(CO)2⁺ + CO + 2 e⁻", "note": "The methods disagree on the spin of CoBr(CO)3: the singlet is lower in B2GP-PLYP-D3(BJ), by up to 0.13 eV. The relaxed CoBr(CO)3 is taken as the triplet in every method. ωB97M-V is 0.44 eV from CCSD(T) for this value, so the main value is unsure. Its own record has more doubts.", "ωB97M-V": 9.26, "PBE0-D3(BJ)": 9.58, "r²SCAN-D4": 10.23, "B2GP-PLYP-D3(BJ)": 10.08, "CCSD(T)": 9.71}, {"member": "e⁻ + RhBr(CO)3 → RhBr(CO)2⁺ + CO + 2 e⁻", "ωB97M-V": 10.37, "PBE0-D3(BJ)": 10.56, "r²SCAN-D4": 10.63, "B2GP-PLYP-D3(BJ)": 10.88, "CCSD(T)": 10.6}, {"member": "e⁻ + IrBr(CO)3 → IrBr(CO)2⁺ + CO + 2 e⁻", "ωB97M-V": 10.65, "PBE0-D3(BJ)": 10.86, "r²SCAN-D4": 10.87, "B2GP-PLYP-D3(BJ)": 11.05, "CCSD(T)": 10.81}], "agreement": {"margin": 0.05, "all methods": {"on_each_member's_sign": {"agree": 7, "disagree": 0}, "on_each_pair's_order": {"agree": 19, "disagree": 2}}, "PBE0-D3(BJ) against ωB97M-V": {"on_each_member's_sign": {"agree": 7, "disagree": 0}, "on_each_pair's_order": {"agree": 21, "disagree": 0}, "mean_difference": 0.316, "mean_absolute_difference_as_percent_of_the_mean_size": 3.4, "mean_absolute_difference_in_changes_between_members_as_percent_of_their_mean_size": 9.0}, "r²SCAN-D4 against ωB97M-V": {"on_each_member's_sign": {"agree": 7, "disagree": 0}, "on_each_pair's_order": {"agree": 19, "disagree": 2}, "mean_difference": 0.744, "mean_absolute_difference_as_percent_of_the_mean_size": 8.0, "mean_absolute_difference_in_changes_between_members_as_percent_of_their_mean_size": 49.3}, "B2GP-PLYP-D3(BJ) against ωB97M-V": {"on_each_member's_sign": {"agree": 7, "disagree": 0}, "on_each_pair's_order": {"agree": 19, "disagree": 2}, "mean_difference": 0.621, "mean_absolute_difference_as_percent_of_the_mean_size": 6.7, "mean_absolute_difference_in_changes_between_members_as_percent_of_their_mean_size": 26.2}, "CCSD(T) against ωB97M-V": {"on_each_member's_sign": {"agree": 7, "disagree": 0}, "on_each_pair's_order": {"agree": 20, "disagree": 0, "too_close_to_tell": 1}, "mean_difference": 0.311, "mean_absolute_difference_as_percent_of_the_mean_size": 3.3, "mean_absolute_difference_in_changes_between_members_as_percent_of_their_mean_size": 15.9}}}, {"quantity": "the threshold at 0 K of dissociative attachment, with the electron on what remains, in eV", "methods_and_checks": ["A threshold is the least energy that an electron has to bring for the parts at rest, with no barrier or resonance calculated, and a negative one means that the step gives out energy. Single points in PySCF, in a triple-zeta basis with diffuse functions (quadruple zeta for CCSD(T)), on ωB97X-D3(BJ) structures, with a shared spin–orbit shift and, unless the value is vertical, zero-point energy. A member may never have been made. Each ion has the lowest form that any start reached. Other isomers weren't searched for, and may lie lower. Thresholds of attachment aren't checked against measurements."], "members": [{"member": "e⁻ + MoBr(CO)3 → MoBr(CO)2⁻ + CO", "ωB97M-V": -0.65, "PBE0-D3(BJ)": -0.49, "r²SCAN-D4": -0.43, "B2GP-PLYP-D3(BJ)": -0.61, "CCSD(T)": -0.77}, {"member": "e⁻ + MnBr(CO)3 → MnBr(CO)2⁻ + CO", "note": "The methods disagree on the spin of MnBr(CO)2⁻: the doublet is lower in r²SCAN-D4, by up to 0.06 eV. The relaxed MnBr(CO)2⁻ is taken as the quartet in every method. ωB97M-V is 0.52 eV from CCSD(T) for this value, so the main value is unsure. Its own record has more doubts.", "ωB97M-V": -1.06, "PBE0-D3(BJ)": -1.06, "r²SCAN-D4": -0.44, "B2GP-PLYP-D3(BJ)": 0.18, "CCSD(T)": -0.54}, {"member": "e⁻ + FeBr(CO)3 → FeBr(CO)2⁻ + CO", "note": "The methods disagree on the spin of FeBr(CO)3: the quartet is lower in ωB97M-V, by up to 0.05 eV. The relaxed FeBr(CO)3 is taken as the doublet in every method. The double hybrid lies 0.76 eV outside the other functionals' range for this value. Either side may be wrong, as where one determinant describes a species badly. Its own record has more doubts.", "ωB97M-V": -1.32, "PBE0-D3(BJ)": -1.29, "r²SCAN-D4": -1.24, "B2GP-PLYP-D3(BJ)": -0.48, "CCSD(T)": -1.24}, {"member": "e⁻ + RuBr(CO)3 → RuBr(CO)2⁻ + CO", "note": "ωB97M-V is 0.40 eV from CCSD(T) for this value, so the main value is unsure.", "ωB97M-V": -1.34, "PBE0-D3(BJ)": -1.3, "r²SCAN-D4": -1.39, "B2GP-PLYP-D3(BJ)": -1.86, "CCSD(T)": -1.74}, {"member": "e⁻ + CoBr(CO)3 → CoBr(CO)2⁻ + CO", "note": "The methods disagree on the spin of CoBr(CO)3: the singlet is lower in B2GP-PLYP-D3(BJ), by up to 0.13 eV. The relaxed CoBr(CO)3 is taken as the triplet in every method. In ωB97M-V, CoBr(CO)2⁻ is a mixture of spins (⟨S²⟩ is 1.01, against 0.75 for a pure doublet), and no energy is corrected for that.", "ωB97M-V": -0.75, "PBE0-D3(BJ)": -0.79, "r²SCAN-D4": -0.99, "B2GP-PLYP-D3(BJ)": -0.37, "CCSD(T)": -1.01}, {"member": "e⁻ + RhBr(CO)3 → RhBr(CO)2⁻ + CO", "ωB97M-V": -0.92, "PBE0-D3(BJ)": -0.87, "r²SCAN-D4": -0.95, "B2GP-PLYP-D3(BJ)": -1.05, "CCSD(T)": -0.99}, {"member": "e⁻ + IrBr(CO)3 → IrBr(CO)2⁻ + CO", "ωB97M-V": -0.59, "PBE0-D3(BJ)": -0.52, "r²SCAN-D4": -0.6, "B2GP-PLYP-D3(BJ)": -0.65, "CCSD(T)": -0.7}], "agreement": {"margin": 0.05, "all methods": {"on_each_member's_sign": {"agree": 6, "disagree": 1}, "on_each_pair's_order": {"agree": 9, "disagree": 10, "too_close_to_tell": 2}}, "PBE0-D3(BJ) against ωB97M-V": {"on_each_member's_sign": {"agree": 7, "disagree": 0}, "on_each_pair's_order": {"agree": 19, "disagree": 0, "too_close_to_tell": 2}, "mean_difference": 0.0443, "mean_absolute_difference_as_percent_of_the_mean_size": 5.9, "mean_absolute_difference_in_changes_between_members_as_percent_of_their_mean_size": 19.5}, "r²SCAN-D4 against ωB97M-V": {"on_each_member's_sign": {"agree": 7, "disagree": 0}, "on_each_pair's_order": {"agree": 14, "disagree": 4, "too_close_to_tell": 3}, "mean_difference": 0.0843, "mean_absolute_difference_as_percent_of_the_mean_size": 18.9, "mean_absolute_difference_in_changes_between_members_as_percent_of_their_mean_size": 82.8}, "B2GP-PLYP-D3(BJ) against ωB97M-V": {"on_each_member's_sign": {"agree": 6, "disagree": 1}, "on_each_pair's_order": {"agree": 10, "disagree": 9, "too_close_to_tell": 2}, "mean_difference": 0.256, "mean_absolute_difference_as_percent_of_the_mean_size": 48.4, "mean_absolute_difference_in_changes_between_members_as_percent_of_their_mean_size": 196.4}, "CCSD(T) against ωB97M-V": {"on_each_member's_sign": {"agree": 7, "disagree": 0}, "on_each_pair's_order": {"agree": 15, "disagree": 4, "too_close_to_tell": 2}, "mean_difference": -0.0514, "mean_absolute_difference_as_percent_of_the_mean_size": 23.5, "mean_absolute_difference_in_changes_between_members_as_percent_of_their_mean_size": 89.5}}}]}